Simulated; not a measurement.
{"formula": "NbGa3", "space_group": "I4/mmm", "property": "surface energy and work function", "of": {"face": "(1 0 1)", "terminations": ["Ga, with Nb at 0.87 Å beneath it as cut", "Ga, with Ga at 0.87 Å and Nb at 1.74 Å beneath it as cut"]}, "method": {"name": "r²SCAN on a slab", "program": "dft", "known_error": "In our r²SCAN tests, work functions were 0.2 eV too low on average and up to 0.7 (37 faces of 16 crystals), and five elements' mean surface energies within 21% of measurement; compounds' are untested."}, "notes": ["The surface stress is rough: in our test on one face of a metal, it went from 0.8 to 1.9 N/m with the mesh and the thickness.", "The cut breaks 33.3 Ga–Ga (2.68 to 2.89 Å) and 22.2 Nb–Ga (2.68 to 2.89 Å) bonds per nm², for the two new faces together.", "The slab's two sides differ, so its energy and stress are their means, and any pair of numbers is in the order of the terminations.", "The slab is bare and stoichiometric. A learned potential (PET-OMat) chose its cut and starting positions, from which r²SCAN relaxed it, with its middle held. A reconstruction may have been missed, and no other thickness was tried."], "values": {"mean_surface_energy_J_per_m2": 1.72, "work_function_eV": [4.49, 4.25], "mean_tensile_surface_stress_averaged_over_directions_N_per_m": 1.4, "outer_atoms_move_out_from_slab_middle_A": [{"Ga": -0.04}, {"Ga": -0.09}]}, "structure": {"cell": {"a": 3.791, "c": 8.721}, "sites": [["Nb", "2a", 0, 0, 0], ["Ga", "2b", 0, 0, 0.5], ["Ga", "4d", 0, 0.5, 0.25]], "relaxed_in": "r²SCAN", "starting_structure": "a measured one from the Crystallography Open Database", "slab": {"atoms": 16, "thickness_A": 13.9, "surface_cell": {"a": 3.79, "b": 5.12, "gamma": 111.7}}}, "ground_state": {"method": "r²SCAN", "program": "dft", "energy_above_hull_meV_per_atom": 0, "magnetic_order": "none"}, "notes_on_the_results": {"notes": ["Another cut of this face gives 1.46 J/m²."]}, "run_times": {"this_property": ["The learned potential PET-OMat, first guess at the structure, which DFT may not use (4 atoms): 10 s on 4 vCPUs (AMD EPYC).", "The learned potential PET-OMat, screening and relaxations of candidate slabs, 3 runs (at most 112 atoms): from 22 s (1 face) to 2.8 min (13 faces) on 16 vCPUs, summing to 3.6 min.", "r²SCAN relaxation in a fixed cell, 4 runs (cell with vacuum): from 17 s (16 atoms, 100 k-points, 5 steps) to 48 s (32 atoms, 40 k-points, 5 steps) on 16 vCPUs (AMD EPYC), summing to 2.2 min.", "r²SCAN single point, 4 runs: from 22 s (8 atoms, 1,672 k-points) to 51 s (32 atoms, 88 k-points, cell with vacuum) on 16 vCPUs (AMD EPYC), summing to 2.3 min.", "r²SCAN single point, 4 runs: from 10 s (4 atoms, 15×15×15 k-mesh) to 51 s (4 atoms, 3,509 k-points) on 4 vCPUs (AMD EPYC), summing to 2.3 min.", "Together these used 2.3 vCPU-hours.", "These runs were for 4 cuts of its faces together."]}}